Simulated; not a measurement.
{"formula": "NiMn2O4", "space_group": "Imma", "property": "band gap", "method": {"name": "HSE06, without phonons or spin–orbit coupling", "program": "dft", "known_error": "In our tests on 44 magnetic insulators of 3d metals, HSE06 missed the measured gap, mostly an edge of absorption, by 0.7 eV on average, and was usually too wide."}, "notes": ["The least direct gap is taken within one spin.", "HSE06's band edges were sought on its k-mesh, at points where the ground state's bands lie at or near their edges, and where its own levels pointed to a narrower gap. So a place that symmetry doesn't fix is usually taken from those bands, and is only rough.", "HSE06 can hold up moments and open a false gap in a compound that is really a metal, as many with one d electron or a mixed valence are.", "Coordinates of k are in the reciprocal axes of the conventional cell.", "The remaining notes are on the crystal's structure and ground state.", "r²SCAN+U can choose the wrong magnetic order, or give one to a crystal that really has none."], "values": {"band_gap_eV": 1.35, "gap_type": "indirect", "valence_top_at": "Γ", "conduction_bottom_at": "near k = (0.37, 0.49, 0)", "least_direct_gap_eV": 1.75, "least_direct_gap_at": "zone-boundary point k = (0, 0, 1)", "sizes_of_the_largest_moments_within_atomic_spheres_μB": {"Mn": 3.94, "Ni": 1.67}}, "structure": {"cell": {"a": 5.885, "b": 5.921, "c": 8.516}, "sites": [["Ni", "4a", 0, 0, 0], ["Mn", "4c", 0.25, 0.25, 0.25], ["Mn", "4e", 0, 0.25, 0.6149], ["O", "8h", 0, 0.0324, 0.2468], ["O", "8i", 0.2329, 0.25, 0.027]], "relaxed_in": "r²SCAN+U (U = 2.4 eV on Ni and 1.7 eV on Mn)", "starting_structure": "a calculated one from the Materials Project"}, "ground_state": {"method": "r²SCAN+U", "program": "dft", "energy_above_hull_meV_per_atom": 17, "band_gap_eV": 0.55, "magnetic_order": "ferrimagnetic"}, "notes_on_the_results": {"notes": ["Both edges belong to the majority spin.", "The remaining notes are on the crystal's structure and ground state.", "The crystal lies 17 meV per atom above another structure of this formula, one built by analogy with a form of NiAl₂O₄, in space group P4_122."]}, "run_times": {"this_property": ["HSE06 single point with band energies (14 atoms, 48 k-points, bands at 7 k-points, spin-polarised): 67 s on 16 vCPUs (AMD EPYC)."]}}